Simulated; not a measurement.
{"formula": "Ca3Ni2O6", "space_group": "I4/mmm", "property": "plasma frequency and Fermi velocity", "method": {"name": "r²SCAN+U (U = 2.4 eV on Ni)", "program": "The DFT code and BoltzTraP2 26.3.1", "known_error": "In our tests on 28 metals, its plasma frequencies missed the measured ones by 13% in the median and were mostly too high, most of all in the magnets Fe and FeSn, at 1.7 and 2.6 times the measured."}, "notes": ["BoltzTraP2 interpolated the bands from 220 irreducible k-points. The sums over the Fermi surface are at 300 K, without spin–orbit coupling. The plasma frequency is Drude's, unscreened. All electrons are taken to have one mean free path λ, which isn't calculated. Correlations that make electrons heavier are left out.", "These figures depend on the U, and this method can leave a real Mott insulator metallic.", "These are the figures of the magnetic order that is given, and can change much with that order.", "The remaining notes are on the crystal's structure and ground state.", "r²SCAN+U can choose the wrong magnetic order, or give one to a crystal that really has none."], "caution": "Some of these results are doubtful; see the notes after them.", "structure": {"cell": {"a": 3.702, "c": 18.864}, "sites": [["Ca", "2a", 0, 0, 0], ["Ca", "4e", 0, 0, 0.1817], ["Ni", "4e", 0, 0, 0.4014], ["O", "4e", 0, 0, 0.3008], ["O", "8g", 0, 0.5, 0.0826]], "relaxed_in": "r²SCAN+U (U = 2.4 eV on Ni)", "starting_structure": "a guess, made by putting other elements into a known structure and scaling its cell"}, "values": {"plasma_frequency_eV": 1.49, "rms_fermi_velocity_1e5_m_per_s": 2.39, "resistivity_times_mean_free_path_1e-16_ohm_m2": 59.7, "lowest_plasma_frequency_eV": 0.07, "highest_plasma_frequency_eV": 1.83, "resistivity_times_mean_free_path_along_best_axis_1e-16_ohm_m2": 39.8, "resistivity_times_mean_free_path_along_worst_axis_1e-16_ohm_m2": null}, "ground_state": {"method": "r²SCAN+U", "program": "dft", "energy_above_hull_meV_per_atom": 98, "magnetic_order": "antiferromagnetic"}, "notes_on_the_results": {"notes": ["The plasma frequency is 1.83 eV in the ab plane and 0.07 along c, with a root mean square of 1.49.", "The resistivity times λ is 39.8 × 10⁻¹⁶ Ω m² in the ab plane and 25000 along c, with a harmonic mean of 59.7. A product of over 999 isn't given as a value, since it is only rough, and the k-mesh's noise can make it far too low.", "A plasma frequency under 0.2 eV may be mostly the k-mesh's noise.", "In this method it has few carriers, whose number rests on a slight overlap of the bands, so these figures are only rough.", "The remaining notes are on the crystal's structure and ground state.", "The crystal lies 98 meV per atom above another structure of this formula, one built by analogy in space group R-3c.", "The Ni ions lie on a symmetry axis and, by a rough count from the net moment, may have their d level partly filled, and no run started from a Jahn–Teller distortion that alternates from ion to ion. So r²SCAN+U could have missed a gap that needs such a distortion, or an order of the orbitals or charges.", "The crystal comes out as a metal with its U, which suits insulators: a U favours moments, and an order of charges or orbitals that would open a gap can be missed."]}, "run_times": {"this_property": ["r²SCAN+U single point with band energies, 5 runs (22 atoms, 392 k-points, spin-polarised): from 24 s (bands at 45 k-points) to 92 s (bands at 320 k-points) on 16 vCPUs (AMD EPYC), summing to 4.9 min.", "BoltzTraP2, band interpolation and Boltzmann transport, 3 runs (22 atoms, 12 bands): from 4 s (45 irreducible k-points) to 7 s (220 irreducible k-points) on 4 vCPUs (Intel Xeon), summing to 16 s.", "Together these used 80 vCPU-minutes."]}}